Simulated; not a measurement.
{"formula": "La(OH)3", "space_group": "P6_3/m", "property": "Seebeck coefficient against doping and temperature", "of": {"carriers": "electrons"}, "method": {"name": "Boltzmann equation at a constant relaxation time, on HSE06's bands with spin–orbit coupling, as our own script fitted them to its levels and r²SCAN's", "program": "The DFT code and BoltzTraP2 26.3.1", "known_error": "In our only tests with gaps over 1 eV in r²SCAN, on three oxides and TiCoSb, whose gaps reach 2.2 eV, it fell short of all 14 measured coefficients, typically by a third."}, "notes": ["BoltzTraP2 interpolated the bands from 72 k-points that symmetry leaves distinct, and misses further points near the edges by about 1 meV.", "Each mass is that of one parabolic band with as many electrons and the same conductivity or Seebeck coefficient.", "The values without an axis are for grains of all orientations side by side.", "While one sign of carrier conducts, the coefficient depends on how the relaxation time changes with energy, and not on its length. The second set of values has scattering in proportion to the density of states, which in doped crystals missed measurements by more, nearly always falling short, and sometimes had the wrong sign.", "The highest power factor is sought among the dopings of 10¹⁷ to 10²¹ per cm³ that give the coefficient the carriers' own sign, and leave the Fermi level within 0.5 eV of the gap.", "Doping only moves the Fermi level in the static crystal's bands, which is crude at 10²¹ per cm³. Phonon drag and polarons are left out, and whether the crystal can be so doped or so heated isn't calculated.", "The remaining notes are on the crystal's structure and ground state.", "The gap in r²SCAN is typically 20 to 30% too narrow, by our tests."], "structure": {"cell": {"a": 6.552, "c": 3.841}, "sites": [["La", "2c", "1/3", "2/3", 0.25], ["O", "6h", 0.3913, 0.082, 0.25], ["H", "6h", 0.2762, 0.1324, 0.25]], "relaxed_in": "r²SCAN", "starting_structure": "a calculated one from the Materials Project"}, "values": {"net_doping_per_cm3": [1e+18, 1e+19, 1e+20, 1e+21], "seebeck_coefficient_microvolt_per_K": {"300 K": [-429, -236, -82, -18], "600 K": [-519, -323, -143, -36], "900 K": [-572, -375, -187, -53]}, "seebeck_coefficient_with_scattering_by_density_of_states_microvolt_per_K": {"300 K": [-378, -190, -52, 4], "600 K": [-467, -272, -99, 6], "900 K": [-517, -320, -134, 3]}, "seebeck_coefficient_by_axis_microvolt_per_K": {"a": {"300 K": [-428, -236, -81, -16], "600 K": [-518, -322, -142, -31], "900 K": [-570, -373, -184, -43]}, "c": {"300 K": [-430, -238, -82, -21], "600 K": [-521, -324, -145, -43], "900 K": [-576, -378, -191, -66]}}, "conductivity_over_relaxation_time_1e18_per_ohm_m_s": {"300 K": [0.045, 0.45, 4.3, 28], "600 K": [0.043, 0.43, 4.1, 27], "900 K": [0.04, 0.4, 3.8, 26]}, "conductivity_over_relaxation_time_by_axis_1e18_per_ohm_m_s": {"a": {"300 K": [0.043, 0.43, 4.1, 25], "600 K": [0.041, 0.41, 3.9, 24], "900 K": [0.038, 0.38, 3.6, 22]}, "c": {"300 K": [0.05, 0.49, 4.8, 34], "600 K": [0.048, 0.47, 4.6, 33], "900 K": [0.045, 0.45, 4.3, 32]}}, "fermi_level_above_the_conduction_band_bottom_eV": {"300 K": [-0.06, 0.0, 0.12, 0.48], "600 K": [-0.18, -0.06, 0.1, 0.47], "900 K": [-0.33, -0.14, 0.07, 0.45]}, "conductivity_mass_in_electron_masses": {"300 K": [0.62, 0.63, 0.66, 1.0], "600 K": [0.65, 0.66, 0.69, 1.0], "900 K": [0.7, 0.7, 0.73, 1.1]}, "seebeck_mass_in_electron_masses": {"300 K": [0.61, 0.61, 0.61, 0.61], "600 K": [0.61, 0.61, 0.61, 0.6], "900 K": [0.61, 0.61, 0.62, 0.59]}, "highest_power_factor_over_relaxation_time_1e10_W_per_m_K2_s": {"300 K": 3.2, "600 K": 8.4, "900 K": 14}, "doping_at_that_power_factor_per_cm3": {"300 K": 4e+19, "600 K": 1e+20, "900 K": 2e+20}, "seebeck_coefficient_at_that_power_factor_microvolt_per_K": {"300 K": -137, "600 K": -140, "900 K": -151}, "gap_of_these_bands_eV": 5.4}, "ground_state": {"method": "r²SCAN", "program": "dft", "energy_above_hull_meV_per_atom": 0, "magnetic_order": "none"}, "notes_on_the_results": {"notes": ["The bands are r²SCAN's, corrected by a fit to HSE06's own levels at 52 k-points. Near the edges the fit misses a point that is left out of it by about 5 meV, on average.", "The bands have a gap of 5.40 eV, against a gap of 4.28 eV in r²SCAN with spin–orbit coupling. HSE06 places f bands only roughly, so these results would be unreliable if the narrow f bands of La lay near a band edge, which this calculation doesn't tell.", "Within 0.3 eV of their bottom, the conduction bands have minima at Γ (one valley)."]}, "run_times": {"this_property": ["r²SCAN+SOC single point with band energies, 3 runs (14 atoms, 96 k-points): from 5 s (bands at 9 k-points) to 15 s (bands at 48 k-points) on 16 vCPUs, summing to 33 s.", "Gaussian-process model of a hybrid's correction to the bands, 3 runs: 1 s each on 4 vCPUs (AMD EPYC), summing to 3 s.", "HSE06+SOC single point with band energies, 2 runs (14 atoms, 45 k-points, light settings): 2.2 min (bands at 24 k-points) and 2.9 min (bands at 19 k-points) on 16 vCPUs (Intel Xeon).", "BoltzTraP2, band interpolation and Boltzmann transport (14 atoms, 7 bands, 72 irreducible k-points): 3 s on 4 vCPUs (AMD EPYC).", "BoltzTraP2, band interpolation and search for valleys (14 atoms, 7 bands, 72 irreducible k-points): 1 s on 4 vCPUs (AMD EPYC).", "Together these used 90 vCPU-minutes."]}}